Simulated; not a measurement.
{"formula": "YAsS3", "space_group": "Ama2", "property": "Bader charges", "method": {"name": "r²SCAN+rVV10, with Bader's analysis of the density", "program": "our DFT code", "known_error": "In our tests on over 100 crystals, our DFT code's and VASP's mean charges of an element differed by 0.01 e in the median, and by about 0.3 e at most, in perchlorates, where our DFT code's match a calculation with all the electrons."}, "notes": ["A Bader charge is not an oxidation state: in a salt it's usually smaller, and in an alloy it also counts how the atoms share the space.", "Our own script averages the atoms' charges, and gives any maximum of the density on a bond between two like atoms of a non-metal or metalloid to those atoms.", "The remaining notes are on the crystal's structure and ground state.", "The gap in r²SCAN+rVV10 is typically 20 to 30% too narrow, by our tests."], "structure": {"cell": {"a": 10.147, "b": 7.558, "c": 7.006}, "sites": [["Y", "4a", 0, 0, 0], ["As", "4b", 0.25, 0.1793, 0.3726], ["S", "4b", 0.25, 0.3858, 0.6089], ["S", "8c", 0.0794, 0.2913, 0.2028]], "relaxed_in": "r²SCAN+rVV10", "starting_structure": "a calculated one from the Alexandria database"}, "values": {"mean_charges_e": {"Y": 2.05, "As": 0.9, "S": -0.98}, "mean_basin_volumes_Å3": {"Y": 15.7, "As": 21.2, "S": 32.5}}, "ground_state": {"method": "r²SCAN+rVV10", "program": "our DFT code", "energy_above_hull_meV_per_atom": 82, "magnetic_order": "none"}, "run_times": {"this_property": ["Our DFT code, r²SCAN+rVV10 single point with Bader charges (10 atoms, 144 k-points): 25 s on 4 vCPUs (AMD EPYC)."]}}